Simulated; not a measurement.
{"material": "amorphous Ge₀.₉Zn₀.₁O₁.₉ on GaN", "family": "amorphous insulators on GaN and silicon carbide", "design": {"channel": "GaN", "host": "Ge", "guest": "Zn", "share": 0.1, "nitrogen": 0}, "what": "one periodic stack of amorphous Ge₀.₉Zn₀.₁O₁.₉ and GaN(0001), with two interfaces", "formula": "Ga120Zn4Ge37H18N120O87", "method": "Quenched from the melt with the learned potential PET-MAD, and partly relaxed in r²SCAN with the channel's inner planes held. The barriers use this stack's line-up, HSE06 edges for the channel, and dielectric-dependent PBE0 edges for the vibrating glass. The channel is two mirrored halves, whose backs are capped with hydrogen and face each other across a gap.", "check_against_measurements": {"summary": "Barriers for holes were compared with 18 photoemission values from three groups, mostly of simple oxides on GaN. A change of insulator within one group's values was 0.63 eV off, against 1.03 eV for predicting no change, but among the metal oxides alone it was hardly better than predicting no change. Barriers for electrons failed the same check (1.6 eV off, no better than no change), and oxynitrides, the interface's own dipole and the other properties are unchecked.", "properties": {"barrier for holes": {"bar": "missed, with an error in a change of 0.63 eV, where 0.5 was allowed and predicting no change gives 1.03", "least_change_taken_as_resolved": "0.65 eV"}}, "failed": {"barrier for electrons": "an error in a change of 1.63 eV, against a bar of 0.50 and 1.60 for predicting no change"}}, "known_limit": "Against 12 measured cases on GaN and SiC, ten of this method's conduction edges were within about 0.8 eV, as often high as low. MgO's was about 3 eV too low, and that of an oxide of Al and Ti 1.5 eV too high. So a change in the barrier for electrons between insulators was no better than predicting none.", "caveats": ["By our own rule, a cell is partly crystallised if its cations' strongest Bragg peak is over half a perfect crystal's. Glassy ones have 0.15 to 0.4 of it, and some lie between.", "The hybrid's gaps of these glasses can miss those of real films by about 2 eV either way. Silica's is 9.9 eV against a measured 8.9 (Afanas'ev and Stesmans, 2000), and MgO's barriers on GaN are 2.3 eV for holes and 0.1 for electrons, against a measured 1.2 and 2.8 (Supardan and colleagues, 2019)."], "quench_ps": 13.8, "partly_crystallised": false, "strongest_bragg_peak_of_the_cations": 0.274, "barriers_ev": {"electrons": 0.997, "holes": 2.008}, "r2scan_gap_at_one_k_point_ev": 2.403, "largest_force_left_ev_angstrom": 0.094, "structure_from_learned_potential": {"lattice_angstrom": [[9.567, 5.524, 0.0], [-9.567, 5.524, 0.0], [0.0, 0.0, 48.487]], "sites_fractional": [["Ga", 0.0014, 0.5027, 0.5807], ["Ga", 0.1688, 0.8361, 0.5768], ["Ga", 0.0011, 0.0003, 0.579], ["Ga", 0.1751, 0.3323, 0.58], ["Ga", 0.3349, 0.6672, 0.5795], ["Ga", 0.3366, 0.1668, 0.5762], ["Ga", 0.504, 0.501, 0.5776], ["Ga", 0.6694, 0.8307, 0.5774], ["Ga", 0.5063, 0.0027, 0.5767], ["Ga", 0.6689, 0.3339, 0.5776], ["Ga", 0.833, 0.665, 0.5781], ["Ga", 0.8329, 0.164, 0.5804], ["N", 0.1684, 0.6678, 0.5659], ["N", 0.3382, 0.0013, 0.5644], ["N", 0.1681, 0.1655, 0.5651], ["N", 0.3352, 0.5019, 0.5656], ["N", 0.5015, 0.8318, 0.5654], ["N", 0.502, 0.3322, 0.5644], ["N", 0.6686, 0.6646, 0.564], ["N", 0.8366, 0.0007, 0.5656], ["N", 0.6721, 0.1678, 0.5646], ["N", 0.8367, 0.4995, 0.565], ["N", 0.0012, 0.8349, 0.5654], ["N", 0.0043, 0.3336, 0.5685], ["Ga", 0.1667, 0.6661, 0.5255], ["Ga", 0.3341, 0.0003, 0.5245], ["Ga", 0.1663, 0.1667, 0.525], ["Ga", 0.3334, 0.5003, 0.5255], ["Ga", 0.4998, 0.8323, 0.5252], ["Ga", 0.5008, 0.3335, 0.5246], ["Ga", 0.667, 0.6662, 0.5246], ["Ga", 0.834, 0.0005, 0.5254], ["Ga", 0.668, 0.1671, 0.5249], ["Ga", 0.8343, 0.5001, 0.5252], ["Ga", 0.9997, 0.8337, 0.5252], ["Ga", 0.0005, 0.3335, 0.5267], ["N", 0.0, 0.5, 0.5119], ["N", 0.1667, 0.8333, 0.5119], ["N", 0.0, 0.0, 0.5119], ["N", 0.1667, 0.3333, 0.5119], ["N", 0.3333, 0.6667, 0.5119], ["N", 0.3333, 0.1667, 0.5119], ["N", 0.5, 0.5, 0.5119], ["N", 0.6667, 0.8333, 0.5119], ["N", 0.5, 0.0, 0.5119], ["N", 0.6667, 0.3333, 0.5119], ["N", 0.8333, 0.6667, 0.5119], ["N", 0.8333, 0.1667, 0.5119], ["Ga", 0.0, 0.5, 0.4715], ["Ga", 0.1667, 0.8333, 0.4715], ["Ga", 0.0, 0.0, 0.4715], ["Ga", 0.1667, 0.3333, 0.4715], ["Ga", 0.3333, 0.6667, 0.4715], ["Ga", 0.3333, 0.1667, 0.4715], ["Ga", 0.5, 0.5, 0.4715], ["Ga", 0.6667, 0.8333, 0.4715], ["Ga", 0.5, 0.0, 0.4715], ["Ga", 0.6667, 0.3333, 0.4715], ["Ga", 0.8333, 0.6667, 0.4715], ["Ga", 0.8333, 0.1667, 0.4715], ["N", 0.1667, 0.6667, 0.4583], ["N", 0.3333, 1.0, 0.4583], ["N", 0.1667, 0.1667, 0.4583], ["N", 0.3333, 0.5, 0.4583], ["N", 0.5, 0.8333, 0.4583], ["N", 0.5, 0.3333, 0.4583], ["N", 0.6667, 0.6667, 0.4583], ["N", 0.8333, 1.0, 0.4583], ["N", 0.6667, 0.1667, 0.4583], ["N", 0.8333, 0.5, 0.4583], ["N", 0.0, 0.8333, 0.4583], ["N", 1.0, 0.3333, 0.4583], ["Ga", 0.1667, 0.6667, 0.418], ["Ga", 0.3333, 1.0, 0.418], ["Ga", 0.1667, 0.1667, 0.418], ["Ga", 0.3333, 0.5, 0.418], ["Ga", 0.5, 0.8333, 0.418], ["Ga", 0.5, 0.3333, 0.418], ["Ga", 0.6667, 0.6667, 0.418], ["Ga", 0.8333, 1.0, 0.418], ["Ga", 0.6667, 0.1667, 0.418], ["Ga", 0.8333, 0.5, 0.418], ["Ga", 0.0, 0.8333, 0.418], ["Ga", 1.0, 0.3333, 0.418], ["N", 0.0, 0.5, 0.4048], ["N", 0.1667, 0.8333, 0.4048], ["N", 0.0, 0.0, 0.4048], ["N", 0.1667, 0.3333, 0.4048], ["N", 0.3333, 0.6667, 0.4048], ["N", 0.3333, 0.1667, 0.4048], ["N", 0.5, 0.5, 0.4048], ["N", 0.6667, 0.8333, 0.4048], ["N", 0.5, 0.0, 0.4048], ["N", 0.6667, 0.3333, 0.4048], ["N", 0.8333, 0.6667, 0.4048], ["N", 0.8333, 0.1667, 0.4048], ["Ga", 0.0, 0.5, 0.3644], ["Ga", 0.1667, 0.8333, 0.3644], ["Ga", 0.0, 0.0, 0.3644], ["Ga", 0.1667, 0.3333, 0.3644], ["Ga", 0.3333, 0.6667, 0.3644], ["Ga", 0.3333, 0.1667, 0.3644], ["Ga", 0.5, 0.5, 0.3644], ["Ga", 0.6667, 0.8333, 0.3644], ["Ga", 0.5, 0.0, 0.3644], ["Ga", 0.6667, 0.3333, 0.3644], ["Ga", 0.8333, 0.6667, 0.3644], ["Ga", 0.8333, 0.1667, 0.3644], ["N", 0.1667, 0.6667, 0.3512], ["N", 0.3333, 1.0, 0.3512], ["N", 0.1667, 0.1667, 0.3512], ["N", 0.3333, 0.5, 0.3512], ["N", 0.5, 0.8333, 0.3512], ["N", 0.5, 0.3333, 0.3512], ["N", 0.6667, 0.6667, 0.3512], ["N", 0.8333, 1.0, 0.3512], ["N", 0.6667, 0.1667, 0.3512], ["N", 0.8333, 0.5, 0.3512], ["N", 0.0, 0.8333, 0.3512], ["N", 1.0, 0.3333, 0.3512], ["H", 0.3333, 1.0, 0.3302], ["H", 0.1667, 0.1667, 0.3302], ["H", 0.3333, 0.5, 0.3302], ["H", 0.5, 0.8333, 0.3302], ["H", 0.6667, 0.6667, 0.3302], ["H", 0.6667, 0.1667, 0.3302], ["H", 0.8333, 0.5, 0.3302], ["H", 0.0, 0.8333, 0.3302], ["H", 1.0, 0.3333, 0.3302], ["Ga", 0.0003, 0.4995, 0.0015], ["Ga", 0.1685, 0.8408, 0.0027], ["Ga", 0.0017, 0.0037, 0.0019], ["Ga", 0.1609, 0.3286, 0.9999], ["Ga", 0.3323, 0.6694, 0.0001], ["Ga", 0.3317, 0.169, 0.9995], ["Ga", 0.4954, 0.4987, 0.9992], ["Ga", 0.6699, 0.8366, 0.0003], ["Ga", 0.4963, 0.0007, 0.999], ["Ga", 0.6687, 0.3402, 0.999], ["Ga", 0.8381, 0.6684, 0.0013], ["Ga", 0.8311, 0.1693, 0.9989], ["N", 0.1684, 0.6708, 0.013], ["N", 0.335, 0.0059, 0.0143], ["N", 0.1668, 0.1672, 0.0147], ["N", 0.3277, 0.5003, 0.0127], ["N", 0.5016, 0.8341, 0.0127], ["N", 0.5, 0.3362, 0.0124], ["N", 0.6676, 0.6664, 0.0122], ["N", 0.8333, 0.002, 0.013], ["N", 0.6627, 0.1694, 0.0122], ["N", 0.8351, 0.5028, 0.0145], ["N", 0.9994, 0.8359, 0.0145], ["N", 0.9965, 0.3314, 0.0138], ["Ga", 0.1671, 0.6669, 0.0537], ["Ga", 0.3346, 0.002, 0.0538], ["Ga", 0.1675, 0.167, 0.054], ["Ga", 0.3323, 0.4996, 0.0531], ["Ga", 0.5003, 0.8338, 0.0532], ["Ga", 0.5002, 0.3335, 0.0528], ["Ga", 0.6665, 0.6662, 0.0531], ["Ga", 0.8333, 0.0007, 0.0534], ["Ga", 0.666, 0.1673, 0.0527], ["Ga", 0.8331, 0.4998, 0.054], ["Ga", 0.9998, 0.8336, 0.0543], ["Ga", 0.9994, 0.3322, 0.0535], ["N", 0.0, 0.5, 0.0668], ["N", 0.1667, 0.8333, 0.0668], ["N", 0.0, 0.0, 0.0668], ["N", 0.1667, 0.3333, 0.0668], ["N", 0.3333, 0.6667, 0.0668], ["N", 0.3333, 0.1667, 0.0668], ["N", 0.5, 0.5, 0.0668], ["N", 0.6667, 0.8333, 0.0668], ["N", 0.5, 0.0, 0.0668], ["N", 0.6667, 0.3333, 0.0668], ["N", 0.8333, 0.6667, 0.0668], ["N", 0.8333, 0.1667, 0.0668], ["Ga", 0.0, 0.5, 0.1071], ["Ga", 0.1667, 0.8333, 0.1071], ["Ga", 0.0, 0.0, 0.1071], ["Ga", 0.1667, 0.3333, 0.1071], ["Ga", 0.3333, 0.6667, 0.1071], ["Ga", 0.3333, 0.1667, 0.1071], ["Ga", 0.5, 0.5, 0.1071], ["Ga", 0.6667, 0.8333, 0.1071], ["Ga", 0.5, 0.0, 0.1071], ["Ga", 0.6667, 0.3333, 0.1071], ["Ga", 0.8333, 0.6667, 0.1071], ["Ga", 0.8333, 0.1667, 0.1071], ["N", 0.1667, 0.6667, 0.1203], ["N", 0.3333, 1.0, 0.1203], ["N", 0.1667, 0.1667, 0.1203], ["N", 0.3333, 0.5, 0.1203], ["N", 0.5, 0.8333, 0.1203], ["N", 0.5, 0.3333, 0.1203], ["N", 0.6667, 0.6667, 0.1203], ["N", 0.8333, 1.0, 0.1203], ["N", 0.6667, 0.1667, 0.1203], ["N", 0.8333, 0.5, 0.1203], ["N", 0.0, 0.8333, 0.1203], ["N", 1.0, 0.3333, 0.1203], ["Ga", 0.1667, 0.6667, 0.1607], ["Ga", 0.3333, 1.0, 0.1607], ["Ga", 0.1667, 0.1667, 0.1607], ["Ga", 0.3333, 0.5, 0.1607], ["Ga", 0.5, 0.8333, 0.1607], ["Ga", 0.5, 0.3333, 0.1607], ["Ga", 0.6667, 0.6667, 0.1607], ["Ga", 0.8333, 1.0, 0.1607], ["Ga", 0.6667, 0.1667, 0.1607], ["Ga", 0.8333, 0.5, 0.1607], ["Ga", 0.0, 0.8333, 0.1607], ["Ga", 1.0, 0.3333, 0.1607], ["N", 0.0, 0.5, 0.1739], ["N", 0.1667, 0.8333, 0.1739], ["N", 0.0, 0.0, 0.1739], ["N", 0.1667, 0.3333, 0.1739], ["N", 0.3333, 0.6667, 0.1739], ["N", 0.3333, 0.1667, 0.1739], ["N", 0.5, 0.5, 0.1739], ["N", 0.6667, 0.8333, 0.1739], ["N", 0.5, 0.0, 0.1739], ["N", 0.6667, 0.3333, 0.1739], ["N", 0.8333, 0.6667, 0.1739], ["N", 0.8333, 0.1667, 0.1739], ["Ga", 0.0, 0.5, 0.2143], ["Ga", 0.1667, 0.8333, 0.2143], ["Ga", 0.0, 0.0, 0.2143], ["Ga", 0.1667, 0.3333, 0.2143], ["Ga", 0.3333, 0.6667, 0.2143], ["Ga", 0.3333, 0.1667, 0.2143], ["Ga", 0.5, 0.5, 0.2143], ["Ga", 0.6667, 0.8333, 0.2143], ["Ga", 0.5, 0.0, 0.2143], ["Ga", 0.6667, 0.3333, 0.2143], ["Ga", 0.8333, 0.6667, 0.2143], ["Ga", 0.8333, 0.1667, 0.2143], ["N", 0.1667, 0.6667, 0.2275], ["N", 0.3333, 1.0, 0.2275], ["N", 0.1667, 0.1667, 0.2275], ["N", 0.3333, 0.5, 0.2275], ["N", 0.5, 0.8333, 0.2275], ["N", 0.5, 0.3333, 0.2275], ["N", 0.6667, 0.6667, 0.2275], ["N", 0.8333, 1.0, 0.2275], ["N", 0.6667, 0.1667, 0.2275], ["N", 0.8333, 0.5, 0.2275], ["N", 0.0, 0.8333, 0.2275], ["N", 1.0, 0.3333, 0.2275], ["H", 0.3333, 1.0, 0.2485], ["H", 0.1667, 0.1667, 0.2485], ["H", 0.3333, 0.5, 0.2485], ["H", 0.5, 0.8333, 0.2485], ["H", 0.6667, 0.6667, 0.2485], ["H", 0.6667, 0.1667, 0.2485], ["H", 0.8333, 0.5, 0.2485], ["H", 0.0, 0.8333, 0.2485], ["H", 1.0, 0.3333, 0.2485], ["O", 0.1642, 0.8998, 0.7058], ["O", 0.3374, 0.4166, 0.6622], ["O", 0.8723, 0.8106, 0.9207], ["O", 0.1388, 0.6378, 0.6931], ["O", 0.3427, 0.6878, 0.9584], ["O", 0.1707, 0.237, 0.9136], ["Ge", 0.1941, 0.0334, 0.8872], ["O", 0.3163, 0.5492, 0.8376], ["O", 0.5603, 0.8258, 0.838], ["Ge", 0.3403, 0.1783, 0.7865], ["Ge", 0.4889, 0.063, 0.8975], ["O", 0.0212, 0.743, 0.6571], ["Ge", 0.1778, 0.2967, 0.7521], ["O", 0.2408, 0.4362, 0.7767], ["O", 0.5669, 0.0404, 0.7534], ["O", 0.0123, 0.5293, 0.6187], ["Ge", 0.1356, 0.7609, 0.8502], ["O", 0.0037, 0.1847, 0.7608], ["O", 0.6828, 0.3097, 0.7258], ["O", 0.8948, 0.6816, 0.9629], ["Ge", 0.9054, 0.628, 0.7458], ["O", 0.52, 0.6101, 0.7688], ["O", 0.6317, 0.0985, 0.8145], ["Ge", 0.0112, 0.2058, 0.7022], ["O", 0.2568, 0.9952, 0.7916], ["O", 0.6109, 0.9143, 0.6572], ["O", 0.8132, 0.0413, 0.8533], ["O", 0.335, 0.1673, 0.616], ["O", 0.6517, 0.8033, 0.9613], ["Ge", 0.4695, 0.5471, 0.6837], ["O", 0.6271, 0.1663, 0.9199], ["O", 0.0672, 0.3005, 0.8671], ["O", 0.1133, 0.2734, 0.9643], ["O", 0.5124, 0.999, 0.6149], ["O", 0.0019, 0.0518, 0.7107], ["Ge", 0.0826, 0.8639, 0.7919], ["O", 0.5079, 0.48, 0.6144], ["Zn", 0.2512, 0.5014, 0.6376], ["O", 0.0342, 0.169, 0.8162], ["O", 0.8563, 0.9049, 0.6632], ["O", 0.6534, 0.1766, 0.6622], ["Ge", 0.481, 0.6568, 0.9475], ["O", 0.085, 0.0581, 0.8646], ["Ge", 0.654, 0.3258, 0.649], ["Ge", 0.0038, 0.0608, 0.6507], ["O", 0.1471, 0.8654, 0.8775], ["O", 0.0375, 0.0145, 0.6173], ["O", 0.4632, 0.5085, 0.9621], ["Ge", 0.9417, 0.0639, 0.7875], ["O", 0.3348, 0.9751, 0.6583], ["Ge", 0.3858, 0.3404, 0.6336], ["O", 0.8134, 0.1231, 0.618], ["Ge", 0.6612, 0.0675, 0.6371], ["O", 0.3048, 0.8096, 0.8407], ["Ge", 0.3857, 0.7195, 0.828], ["Ge", 0.6201, 0.6213, 0.7399], ["O", 0.736, 0.5762, 0.7561], ["Ge", 0.1662, 0.1659, 0.9473], ["Zn", 0.2944, 0.3991, 0.8183], ["Ge", 0.7307, 0.8338, 0.926], ["O", 0.7509, 0.9867, 0.9126], ["O", 0.3035, 0.6353, 0.7375], ["Ge", 0.8398, 0.325, 0.7371], ["O", 0.1306, 0.7298, 0.9261], ["Ge", 0.021, 0.8487, 0.9436], ["O", 0.3807, 0.6433, 0.6812], ["Ge", 0.3651, 0.6143, 0.7685], ["O", 0.218, 0.3334, 0.6175], ["Ge", 0.0597, 0.5858, 0.9029], ["Ge", 0.9943, 0.1375, 0.8515], ["Ge", 0.054, 0.7362, 0.6917], ["Zn", 0.3539, 0.8387, 0.6335], ["Ge", 0.6846, 0.8099, 0.6482], ["O", 0.9903, 0.4862, 0.9642], ["O", 0.1603, 0.5044, 0.9087], ["O", 0.6852, 0.8035, 0.6134], ["O", 0.2628, 0.2041, 0.7568], ["O", 0.4103, 0.8846, 0.7048], ["O", 0.6945, 0.3958, 0.9625], ["O", 0.4982, 0.4948, 0.7157], ["O", 0.0136, 0.9915, 0.9632], ["O", 0.6811, 0.3127, 0.6142], ["O", 0.0071, 0.2088, 0.665], ["O", 0.9146, 0.2705, 0.9156], ["Ge", 0.9164, 0.5936, 0.6361], ["O", 0.5716, 0.062, 0.8674], ["O", 0.3283, 0.6706, 0.6182], ["O", 0.3173, 0.1851, 0.9623], ["O", 0.964, 0.9203, 0.7846], ["O", 0.1979, 0.8685, 0.6147], ["O", 0.3686, 0.7327, 0.7918], ["O", 0.5621, 0.6974, 0.915], ["O", 0.0375, 0.7703, 0.8229], ["O", 0.9072, 0.6988, 0.7122], ["O", 0.3781, 0.1328, 0.8895], ["O", 0.4965, 0.3155, 0.6581], ["Ge", 0.859, 0.5068, 0.9494], ["O", 0.625, 0.6525, 0.6657], ["Ge", 0.3097, 0.7036, 0.7058], ["O", 0.7732, 0.1127, 0.9639], ["Ge", 0.7622, 0.1349, 0.9293], ["O", 0.0516, 0.599, 0.867], ["O", 0.1612, 0.0706, 0.6624], ["O", 0.8783, 0.2395, 0.7116], ["O", 0.8835, 0.5149, 0.9138], ["O", 0.7613, 0.9893, 0.7854], ["Ge", 0.0813, 0.3238, 0.9032], ["Ge", 0.2186, 0.0087, 0.635], ["Ge", 0.5349, 0.1743, 0.7413], ["O", 0.0477, 0.7433, 0.7655], ["O", 0.1445, 0.0021, 0.9227], ["O", 0.342, 0.2642, 0.8157], ["O", 0.5061, 0.2335, 0.7726], ["O", 0.8146, 0.267, 0.7715], ["O", 0.8031, 0.4759, 0.6613], ["O", 0.6851, 0.7781, 0.7236], ["Ge", 0.6459, 0.0064, 0.8429], ["O", 0.4155, 0.1371, 0.7145], ["O", 0.4495, 0.9633, 0.9629], ["Zn", 0.857, 0.8722, 0.7069], ["O", 0.9555, 0.504, 0.7393], ["Ge", 0.3374, 0.987, 0.6951], ["Ge", 0.3064, 0.8411, 0.9433], ["Ge", 0.6868, 0.0965, 0.781], ["O", 0.3873, 0.8924, 0.9106], ["O", 0.1671, 0.342, 0.7179], ["O", 0.8354, 0.6568, 0.6152], ["O", 0.1761, 0.8691, 0.9646]]}, "structure_after_r2scan": {"lattice_angstrom": [[9.567, 5.524, 0.0], [-9.567, 5.524, 0.0], [0.0, 0.0, 48.487]], "sites_fractional": [["Ga", 0.0003, 0.5012, 0.5805], ["Ga", 0.168, 0.8367, 0.5776], ["Ga", 0.9983, 0.0008, 0.5786], ["Ga", 0.1735, 0.3313, 0.5795], ["Ga", 0.3336, 0.6668, 0.5798], ["Ga", 0.3347, 0.1658, 0.5766], ["Ga", 0.503, 0.501, 0.5776], ["Ga", 0.6682, 0.8303, 0.5775], ["Ga", 0.5041, 0.0027, 0.5766], ["Ga", 0.6675, 0.3336, 0.5778], ["Ga", 0.8333, 0.6652, 0.5782], ["Ga", 0.8311, 0.1631, 0.5802], ["N", 0.1672, 0.668, 0.5662], ["N", 0.3364, 0.0012, 0.5645], ["N", 0.1676, 0.165, 0.5649], ["N", 0.3345, 0.5021, 0.5656], ["N", 0.5003, 0.8318, 0.5657], ["N", 0.5004, 0.3314, 0.5646], ["N", 0.6685, 0.6645, 0.5642], ["N", 0.8336, 0.0001, 0.5653], ["N", 0.6707, 0.1679, 0.5647], ["N", 0.8358, 0.4989, 0.5651], ["N", 0.0009, 0.8354, 0.5656], ["N", 0.0027, 0.3323, 0.5683], ["Ga", 0.1667, 0.6664, 0.5257], ["Ga", 0.3337, 0.0003, 0.5245], ["Ga", 0.1664, 0.1666, 0.5249], ["Ga", 0.3334, 0.5006, 0.5254], ["Ga", 0.4997, 0.8324, 0.5253], ["Ga", 0.5005, 0.3333, 0.5247], ["Ga", 0.6671, 0.6662, 0.5247], ["Ga", 0.8336, 0.0004, 0.5252], ["Ga", 0.6679, 0.1672, 0.5249], ["Ga", 0.8341, 0.5, 0.5253], ["Ga", 0.9998, 0.8337, 0.5253], ["Ga", 0.0002, 0.3332, 0.5265], ["N", 0.0, 0.5, 0.5119], ["N", 0.1667, 0.8333, 0.5119], ["N", 0.0, 0.0, 0.5119], ["N", 0.1667, 0.3333, 0.5119], ["N", 0.3333, 0.6667, 0.5119], ["N", 0.3333, 0.1667, 0.5119], ["N", 0.5, 0.5, 0.5119], ["N", 0.6667, 0.8333, 0.5119], ["N", 0.5, 0.0, 0.5119], ["N", 0.6667, 0.3333, 0.5119], ["N", 0.8333, 0.6667, 0.5119], ["N", 0.8333, 0.1667, 0.5119], ["Ga", 0.0, 0.5, 0.4715], ["Ga", 0.1667, 0.8333, 0.4715], ["Ga", 0.0, 0.0, 0.4715], ["Ga", 0.1667, 0.3333, 0.4715], ["Ga", 0.3333, 0.6667, 0.4715], ["Ga", 0.3333, 0.1667, 0.4715], ["Ga", 0.5, 0.5, 0.4715], ["Ga", 0.6667, 0.8333, 0.4715], ["Ga", 0.5, 0.0, 0.4715], ["Ga", 0.6667, 0.3333, 0.4715], ["Ga", 0.8333, 0.6667, 0.4715], ["Ga", 0.8333, 0.1667, 0.4715], ["N", 0.1667, 0.6667, 0.4583], ["N", 0.3333, 1.0, 0.4583], ["N", 0.1667, 0.1667, 0.4583], ["N", 0.3333, 0.5, 0.4583], ["N", 0.5, 0.8333, 0.4583], ["N", 0.5, 0.3333, 0.4583], ["N", 0.6667, 0.6667, 0.4583], ["N", 0.8333, 1.0, 0.4583], ["N", 0.6667, 0.1667, 0.4583], ["N", 0.8333, 0.5, 0.4583], ["N", 0.0, 0.8333, 0.4583], ["N", 1.0, 0.3333, 0.4583], ["Ga", 0.1667, 0.6667, 0.418], ["Ga", 0.3333, 1.0, 0.418], ["Ga", 0.1667, 0.1667, 0.418], ["Ga", 0.3333, 0.5, 0.418], ["Ga", 0.5, 0.8333, 0.418], ["Ga", 0.5, 0.3333, 0.418], ["Ga", 0.6667, 0.6667, 0.418], ["Ga", 0.8333, 1.0, 0.418], ["Ga", 0.6667, 0.1667, 0.418], ["Ga", 0.8333, 0.5, 0.418], ["Ga", 0.0, 0.8333, 0.418], ["Ga", 1.0, 0.3333, 0.418], ["N", 0.0, 0.5, 0.4048], ["N", 0.1667, 0.8333, 0.4048], ["N", 0.0, 0.0, 0.4048], ["N", 0.1667, 0.3333, 0.4048], ["N", 0.3333, 0.6667, 0.4048], ["N", 0.3333, 0.1667, 0.4048], ["N", 0.5, 0.5, 0.4048], ["N", 0.6667, 0.8333, 0.4048], ["N", 0.5, 0.0, 0.4048], ["N", 0.6667, 0.3333, 0.4048], ["N", 0.8333, 0.6667, 0.4048], ["N", 0.8333, 0.1667, 0.4048], ["Ga", 0.0, 0.5, 0.3644], ["Ga", 0.1667, 0.8333, 0.3644], ["Ga", 0.0, 0.0, 0.3644], ["Ga", 0.1667, 0.3333, 0.3644], ["Ga", 0.3333, 0.6667, 0.3644], ["Ga", 0.3333, 0.1667, 0.3644], ["Ga", 0.5, 0.5, 0.3644], ["Ga", 0.6667, 0.8333, 0.3644], ["Ga", 0.5, 0.0, 0.3644], ["Ga", 0.6667, 0.3333, 0.3644], ["Ga", 0.8333, 0.6667, 0.3644], ["Ga", 0.8333, 0.1667, 0.3644], ["N", 0.1667, 0.6667, 0.3512], ["N", 0.3333, 1.0, 0.3512], ["N", 0.1667, 0.1667, 0.3512], ["N", 0.3333, 0.5, 0.3512], ["N", 0.5, 0.8333, 0.3512], ["N", 0.5, 0.3333, 0.3512], ["N", 0.6667, 0.6667, 0.3512], ["N", 0.8333, 1.0, 0.3512], ["N", 0.6667, 0.1667, 0.3512], ["N", 0.8333, 0.5, 0.3512], ["N", 0.0, 0.8333, 0.3512], ["N", 1.0, 0.3333, 0.3512], ["H", 0.3333, 1.0, 0.3302], ["H", 0.1667, 0.1667, 0.3302], ["H", 0.3333, 0.5, 0.3302], ["H", 0.5, 0.8333, 0.3302], ["H", 0.6667, 0.6667, 0.3302], ["H", 0.6667, 0.1667, 0.3302], ["H", 0.8333, 0.5, 0.3302], ["H", 0.0, 0.8333, 0.3302], ["H", 1.0, 0.3333, 0.3302], ["Ga", 0.9981, 0.4999, 0.0012], ["Ga", 0.1671, 0.8372, 0.0013], ["Ga", 0.0016, 0.0021, 0.0001], ["Ga", 0.1553, 0.3218, 0.0004], ["Ga", 0.3305, 0.6668, 0.0015], ["Ga", 0.3282, 0.1671, 0.9984], ["Ga", 0.4932, 0.4973, 0.9992], ["Ga", 0.6692, 0.8367, 1.0], ["Ga", 0.5016, 0.0037, 0.0003], ["Ga", 0.6658, 0.3368, 0.0007], ["Ga", 0.8364, 0.6686, 0.0005], ["Ga", 0.8308, 0.1663, 0.9989], ["N", 0.167, 0.6691, 0.0133], ["N", 0.3332, 0.0037, 0.0133], ["N", 0.1656, 0.1628, 0.015], ["N", 0.3243, 0.4962, 0.0126], ["N", 0.5009, 0.8328, 0.0129], ["N", 0.4957, 0.3336, 0.0123], ["N", 0.6653, 0.6654, 0.0119], ["N", 0.8343, 0.9997, 0.0128], ["N", 0.6648, 0.1699, 0.0137], ["N", 0.8331, 0.5033, 0.0144], ["N", 0.9999, 0.8343, 0.0136], ["N", 0.9942, 0.3319, 0.0136], ["Ga", 0.1665, 0.667, 0.0538], ["Ga", 0.3336, 0.0016, 0.0533], ["Ga", 0.167, 0.1659, 0.054], ["Ga", 0.3317, 0.4988, 0.0533], ["Ga", 0.5006, 0.8338, 0.0535], ["Ga", 0.4988, 0.3327, 0.0529], ["Ga", 0.6666, 0.6661, 0.053], ["Ga", 0.834, 0.0004, 0.0533], ["Ga", 0.6666, 0.1674, 0.0534], ["Ga", 0.8331, 0.5003, 0.054], ["Ga", 1.0, 0.8337, 0.0537], ["Ga", 0.9988, 0.3325, 0.0535], ["N", 0.0, 0.5, 0.0668], ["N", 0.1667, 0.8333, 0.0668], ["N", 0.0, 0.0, 0.0668], ["N", 0.1667, 0.3333, 0.0668], ["N", 0.3333, 0.6667, 0.0668], ["N", 0.3333, 0.1667, 0.0668], ["N", 0.5, 0.5, 0.0668], ["N", 0.6667, 0.8333, 0.0668], ["N", 0.5, 0.0, 0.0668], ["N", 0.6667, 0.3333, 0.0668], ["N", 0.8333, 0.6667, 0.0668], ["N", 0.8333, 0.1667, 0.0668], ["Ga", 0.0, 0.5, 0.1071], ["Ga", 0.1667, 0.8333, 0.1071], ["Ga", 0.0, 0.0, 0.1071], ["Ga", 0.1667, 0.3333, 0.1071], ["Ga", 0.3333, 0.6667, 0.1071], ["Ga", 0.3333, 0.1667, 0.1071], ["Ga", 0.5, 0.5, 0.1071], ["Ga", 0.6667, 0.8333, 0.1071], ["Ga", 0.5, 0.0, 0.1071], ["Ga", 0.6667, 0.3333, 0.1071], ["Ga", 0.8333, 0.6667, 0.1071], ["Ga", 0.8333, 0.1667, 0.1071], ["N", 0.1667, 0.6667, 0.1203], ["N", 0.3333, 1.0, 0.1203], ["N", 0.1667, 0.1667, 0.1203], ["N", 0.3333, 0.5, 0.1203], ["N", 0.5, 0.8333, 0.1203], ["N", 0.5, 0.3333, 0.1203], ["N", 0.6667, 0.6667, 0.1203], ["N", 0.8333, 1.0, 0.1203], ["N", 0.6667, 0.1667, 0.1203], ["N", 0.8333, 0.5, 0.1203], ["N", 0.0, 0.8333, 0.1203], ["N", 1.0, 0.3333, 0.1203], ["Ga", 0.1667, 0.6667, 0.1607], ["Ga", 0.3333, 1.0, 0.1607], ["Ga", 0.1667, 0.1667, 0.1607], ["Ga", 0.3333, 0.5, 0.1607], ["Ga", 0.5, 0.8333, 0.1607], ["Ga", 0.5, 0.3333, 0.1607], ["Ga", 0.6667, 0.6667, 0.1607], ["Ga", 0.8333, 1.0, 0.1607], ["Ga", 0.6667, 0.1667, 0.1607], ["Ga", 0.8333, 0.5, 0.1607], ["Ga", 0.0, 0.8333, 0.1607], ["Ga", 1.0, 0.3333, 0.1607], ["N", 0.0, 0.5, 0.1739], ["N", 0.1667, 0.8333, 0.1739], ["N", 0.0, 0.0, 0.1739], ["N", 0.1667, 0.3333, 0.1739], ["N", 0.3333, 0.6667, 0.1739], ["N", 0.3333, 0.1667, 0.1739], ["N", 0.5, 0.5, 0.1739], ["N", 0.6667, 0.8333, 0.1739], ["N", 0.5, 0.0, 0.1739], ["N", 0.6667, 0.3333, 0.1739], ["N", 0.8333, 0.6667, 0.1739], ["N", 0.8333, 0.1667, 0.1739], ["Ga", 0.0, 0.5, 0.2143], ["Ga", 0.1667, 0.8333, 0.2143], ["Ga", 0.0, 0.0, 0.2143], ["Ga", 0.1667, 0.3333, 0.2143], ["Ga", 0.3333, 0.6667, 0.2143], ["Ga", 0.3333, 0.1667, 0.2143], ["Ga", 0.5, 0.5, 0.2143], ["Ga", 0.6667, 0.8333, 0.2143], ["Ga", 0.5, 0.0, 0.2143], ["Ga", 0.6667, 0.3333, 0.2143], ["Ga", 0.8333, 0.6667, 0.2143], ["Ga", 0.8333, 0.1667, 0.2143], ["N", 0.1667, 0.6667, 0.2275], ["N", 0.3333, 1.0, 0.2275], ["N", 0.1667, 0.1667, 0.2275], ["N", 0.3333, 0.5, 0.2275], ["N", 0.5, 0.8333, 0.2275], ["N", 0.5, 0.3333, 0.2275], ["N", 0.6667, 0.6667, 0.2275], ["N", 0.8333, 1.0, 0.2275], ["N", 0.6667, 0.1667, 0.2275], ["N", 0.8333, 0.5, 0.2275], ["N", 0.0, 0.8333, 0.2275], ["N", 1.0, 0.3333, 0.2275], ["H", 0.3333, 1.0, 0.2485], ["H", 0.1667, 0.1667, 0.2485], ["H", 0.3333, 0.5, 0.2485], ["H", 0.5, 0.8333, 0.2485], ["H", 0.6667, 0.6667, 0.2485], ["H", 0.6667, 0.1667, 0.2485], ["H", 0.8333, 0.5, 0.2485], ["H", 0.0, 0.8333, 0.2485], ["H", 1.0, 0.3333, 0.2485], ["O", 0.1542, 0.893, 0.706], ["O", 0.3284, 0.4147, 0.6618], ["O", 0.8532, 0.8014, 0.9174], ["O", 0.1131, 0.6192, 0.698], ["O", 0.343, 0.6928, 0.9592], ["O", 0.1534, 0.2583, 0.9172], ["Ge", 0.1822, 0.0219, 0.8832], ["O", 0.2988, 0.5059, 0.8411], ["O", 0.5413, 0.7859, 0.8388], ["Ge", 0.3428, 0.158, 0.7853], ["Ge", 0.4725, 0.0333, 0.8959], ["O", 0.0305, 0.7361, 0.6571], ["Ge", 0.1899, 0.2798, 0.7522], ["O", 0.2358, 0.4126, 0.778], ["O", 0.5853, 0.0259, 0.7536], ["O", 0.0111, 0.5202, 0.6189], ["Ge", 0.1152, 0.7366, 0.8476], ["O", 0.0259, 0.1512, 0.7634], ["O", 0.6886, 0.3007, 0.7295], ["O", 0.8762, 0.6732, 0.9614], ["Ge", 0.8798, 0.6228, 0.7452], ["O", 0.5106, 0.6221, 0.7693], ["O", 0.6286, 0.0654, 0.8153], ["Ge", 0.0147, 0.2059, 0.7026], ["O", 0.255, 0.9729, 0.7848], ["O", 0.5952, 0.9124, 0.6556], ["O", 0.8054, 0.996, 0.8516], ["O", 0.3315, 0.1659, 0.6168], ["O", 0.6474, 0.7967, 0.9608], ["Ge", 0.4537, 0.5452, 0.6839], ["O", 0.6031, 0.1451, 0.9188], ["O", 0.9846, 0.2725, 0.8739], ["O", 0.0736, 0.2295, 0.9683], ["O", 0.5068, 0.0048, 0.6148], ["O", 0.9945, 0.0474, 0.711], ["Ge", 0.0805, 0.8543, 0.7916], ["O", 0.5064, 0.4784, 0.6145], ["Zn", 0.232, 0.4929, 0.637], ["O", 0.0251, 0.1949, 0.8206], ["O", 0.8454, 0.9065, 0.6634], ["O", 0.6525, 0.1807, 0.6625], ["Ge", 0.477, 0.6546, 0.9474], ["O", 0.1169, 0.1184, 0.8669], ["Ge", 0.6499, 0.3286, 0.6492], ["Ge", 0.9979, 0.0574, 0.6498], ["O", 0.1088, 0.8771, 0.8619], ["O", 0.021, 0.0187, 0.6163], ["O", 0.4525, 0.5043, 0.962], ["Ge", 0.9578, 0.0641, 0.7941], ["O", 0.3401, 0.9724, 0.6606], ["Ge", 0.381, 0.3413, 0.6336], ["O", 0.8084, 0.1227, 0.618], ["Ge", 0.6566, 0.0735, 0.6366], ["O", 0.2833, 0.7614, 0.8504], ["Ge", 0.361, 0.6771, 0.8331], ["Ge", 0.6018, 0.6206, 0.74], ["O", 0.7078, 0.5604, 0.7547], ["Ge", 0.1452, 0.1512, 0.9461], ["Zn", 0.2531, 0.3516, 0.8196], ["Ge", 0.7215, 0.8342, 0.925], ["O", 0.7546, 0.9952, 0.9135], ["O", 0.2714, 0.6181, 0.742], ["Ge", 0.8493, 0.3279, 0.7413], ["O", 0.071, 0.7429, 0.916], ["Ge", 0.005, 0.8298, 0.9377], ["O", 0.3551, 0.6311, 0.6833], ["Ge", 0.343, 0.5954, 0.7717], ["O", 0.2148, 0.3324, 0.617], ["Ge", 0.0057, 0.578, 0.9006], ["Ge", 0.9767, 0.1353, 0.8554], ["Ge", 0.0419, 0.7274, 0.6924], ["Zn", 0.3678, 0.8375, 0.6354], ["Ge", 0.6751, 0.8108, 0.6481], ["O", 0.9879, 0.4996, 0.9638], ["O", 0.1175, 0.5091, 0.9076], ["O", 0.6771, 0.7977, 0.6136], ["O", 0.3016, 0.215, 0.7543], ["O", 0.3917, 0.8636, 0.7087], ["O", 0.6825, 0.3731, 0.9636], ["O", 0.4795, 0.4943, 0.7162], ["O", 0.0082, 0.969, 0.9613], ["O", 0.6774, 0.3123, 0.6145], ["O", 0.0103, 0.2084, 0.6656], ["O", 0.8945, 0.2779, 0.9268], ["Ge", 0.9188, 0.59, 0.636], ["O", 0.5656, 0.0191, 0.869], ["O", 0.3261, 0.667, 0.6186], ["O", 0.2999, 0.1764, 0.9612], ["O", 0.9975, 0.9397, 0.8056], ["O", 0.2022, 0.8697, 0.6154], ["O", 0.3295, 0.694, 0.7976], ["O", 0.5486, 0.7031, 0.9143], ["O", 0.0576, 0.7201, 0.8136], ["O", 0.8869, 0.6826, 0.7103], ["O", 0.3652, 0.0992, 0.8847], ["O", 0.4917, 0.3167, 0.6584], ["Ge", 0.8408, 0.4962, 0.9502], ["O", 0.6094, 0.6549, 0.6666], ["Ge", 0.2847, 0.6832, 0.7096], ["O", 0.7431, 0.0867, 0.9666], ["Ge", 0.7389, 0.1252, 0.9324], ["O", 0.9942, 0.5862, 0.8649], ["O", 0.1505, 0.0567, 0.6618], ["O", 0.901, 0.263, 0.7139], ["O", 0.8361, 0.4886, 0.9143], ["O", 0.7789, 0.9773, 0.7873], ["Ge", 0.0455, 0.3259, 0.9079], ["Ge", 0.231, 0.0074, 0.637], ["Ge", 0.5432, 0.1556, 0.7433], ["O", 0.9987, 0.7791, 0.7605], ["O", 0.1291, 0.0027, 0.9187], ["O", 0.3143, 0.2248, 0.8144], ["O", 0.5133, 0.2037, 0.7759], ["O", 0.8307, 0.2512, 0.774], ["O", 0.8005, 0.4776, 0.6612], ["O", 0.6759, 0.7774, 0.7235], ["Ge", 0.6365, 0.9665, 0.8431], ["O", 0.4252, 0.1234, 0.7164], ["O", 0.4661, 0.9806, 0.9635], ["Zn", 0.8465, 0.8708, 0.7068], ["O", 0.9453, 0.5089, 0.7474], ["Ge", 0.3308, 0.9735, 0.6976], ["Ge", 0.3251, 0.8491, 0.9471], ["Ge", 0.6985, 0.0788, 0.7823], ["O", 0.3612, 0.8686, 0.9121], ["O", 0.1737, 0.331, 0.719], ["O", 0.8426, 0.6587, 0.6153], ["O", 0.1722, 0.8366, 0.9621]]}, "definitions": "The barrier for holes is the channel's valence edge less the insulator's, and that for electrons is the insulator's conduction edge less the channel's. By our own rule, the glass's valence edge passes over one filled level for every 20 anions, which in oxides usually puts it 0.2 to 0.7 eV under the highest, and with nitrogen can put it further. Its conduction edge passes over up to as many empty levels that are spread over fewer than ten atoms.", "run_times": ["r²SCAN and HSE06 on the channel's crystal (4 atoms): 11 s on 16 vCPUs (Intel Xeon).", "melt, quench and vibrations of the glass with PET-MAD, 6 runs (116 atoms): 1,964 to 2,611 s each on 4 vCPUs (AMD EPYC).", "r²SCAN relaxation of the glass in the DFT code, 6 runs (116 atoms): 251 to 923 s each on 16 vCPUs (Intel Xeon).", "levels of the glass in the DFT code, once with HSE06 and twice with dielectric-dependent PBE0, 6 runs (116 atoms): 713 to 1,367 s each on 16 vCPUs (Intel Xeon).", "melt and quench of the insulator on the channel with PET-MAD, 10 runs (296 atoms): 605 to 1,710 s each on 16 vCPUs (AMD EPYC, Intel Xeon).", "r²SCAN relaxation of the stack in the DFT code, 10 runs (386 atoms): 270 to 1,514 s each on 16 vCPUs (Intel Xeon)."]}